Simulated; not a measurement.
{"formula": "Mg2ZnP2", "space_group": "P3m1", "property": "self-trapping of a carrier as a small polaron", "of": {"carrier": "hole"}, "method": {"name": "r²SCAN supercell at one k-point, searched from several distortions in PBEsol, with the carrier's self-interaction avoided by taking its energy from an orbital of the distorted, neutral cell and its forces from a run with a twentieth of it", "program": "VASP 6.6.1, with our DFT code for the permittivities", "known_error": "In 34 cases in oxides and halides, of which only three were free holes, it agreed with measurement on whether a carrier traps itself."}, "notes": ["A starting distortion around a single atom was calculated for P, and for no other element.", "Only a few of the crystal's bonds and sites were distorted, so a trap elsewhere isn't ruled out.", "The remaining notes are on the crystal's structure and ground state.", "The gap in r²SCAN is typically 20 to 30% too narrow, by our tests."], "values": {"trapping_energy_eV": 0.0}, "structure": {"cell": {"a": 4.015, "c": 6.551}, "sites": [["Mg", "1a", 0, 0, 0], ["Mg", "1b", "1/3", "2/3", 0.3596], ["Zn", "1c", "2/3", "1/3", 0.7272], ["P", "1a", 0, 0, 0.6099], ["P", "1c", "2/3", "1/3", 0.1335]], "relaxed_in": "r²SCAN", "starting_structure": "a calculated one from the Materials Project"}, "ground_state": {"method": "r²SCAN", "program": "our DFT code", "energy_above_hull_meV_per_atom": 15, "magnetic_order": "none"}, "notes_on_the_results": {"notes": ["The supercell has 50 atoms, and its images lie 9.6 Å apart. In that cell, at one mean-value k-point, away from Γ, VASP relaxed two starting distortions with PBEsol, in which none bound the hole, and then the likeliest of them with r²SCAN. In r²SCAN, at that k-point, the undistorted cell's highest filled orbital is 85% on P and 11% on Zn, counting only what lies within spheres about the atoms.", "No self-trapped hole was found. From the likeliest starting structure it spread too far to count as localised in both functionals, even when the forces that it exerts on the atoms were artificially increased. So the trapping energy is given as 0. A large polaron, wider than the cell, isn't ruled out."]}, "run_times": {"this_property": ["Our DFT code, r²SCAN single point (5 atoms, 144 k-points): 5 s on 4 vCPUs (AMD EPYC).", "Our DFT code, r²SCAN DFPT Γ-point phonons, permittivity and Born charges with their ground state (5 atoms, 196 k-points, 600-point k-mesh for the density and further k-points of its own for the field's response): 52 s on 4 vCPUs (AMD EPYC 9R45)."]}}